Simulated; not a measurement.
{"formula": "YMnCoSi2", "space_group": "I-4m2", "property": "electric field gradients and quadrupole couplings", "method": {"name": "r²SCAN", "program": "dft", "known_error": "In our tests on 74 crystals, none a known magnet or with a U, 83 quadrupole couplings lay typically 10% from the measured ones, but small ones can be far off, and in four salts with nearly degenerate d orbitals Fe's Mössbauer splittings were mostly 1.6 to 3 times too large."}, "notes": ["The gradients are for atoms at rest. Vzz is the tensor's principal value of largest size. A coupling is the size of eQVzz/h, for the isotope's tabulated quadrupole moment Q (Stone, IAEA, INDC(NDS)-0833, 2021).", "The gradients are those of the magnetic state, whose order, uneven filling of the orbitals or slight distortion can give a site a gradient or an asymmetry that the structure's symmetry forbids. Where it makes a site's atoms differ, the largest is given. An NQR line leaves out the hyperfine field of that order, which would split it.", "The remaining notes are on the crystal's structure and ground state.", "r²SCAN puts the magnetic metals Cr, Fe and Co too low in energy beside many of their compounds, so one that has been made can seem unstable, most of all where that element is among its competing phases.", "r²SCAN can give a metal moments that are too large, or that the real one lacks, and can choose the wrong order."], "caution": "Some of these results are doubtful; see the notes after them.", "values": {"sites": {"Y": {"Vzz_1e21_V_per_m2": -1.51, "asymmetry": 0.0}, "Mn": {"Vzz_1e21_V_per_m2": 0.48, "asymmetry": 0.0, "isotope": "55Mn", "quadrupole_coupling_size_MHz": 3.83, "highest_NQR_line_MHz": 1.15}, "Co": {"Vzz_1e21_V_per_m2": 1.49, "asymmetry": 0.0, "Vzz_axis": "along c", "isotope": "59Co", "quadrupole_coupling_size_MHz": 15.2, "highest_NQR_line_MHz": 3.25}, "Si": {"Vzz_1e21_V_per_m2": 1.92, "asymmetry": 0.8}}}, "structure": {"cell": {"a": 3.889, "c": 10.178}, "sites": [["Y", "2a", 0, 0, 0], ["Mn", "2c", 0, 0.5, 0.25], ["Co", "2d", 0, 0.5, 0.75], ["Si", "4e", 0, 0, 0.3813]], "relaxed_in": "r²SCAN", "starting_structure": "a calculated one from the Open Quantum Materials Database"}, "ground_state": {"method": "r²SCAN", "program": "dft", "energy_above_hull_meV_per_atom": 22, "magnetic_order": "ferromagnetic", "kind_of_order_is_decided_in_this_method": false}, "notes_on_the_results": {"notes": ["By Löwdin's projections, Co's d orbitals hold 7.97 electrons, and dxy + dx²−y² − (dxz + dyz)/2 − dz² is +0.01, with z along the axis of Vzz. These counts move charge from anions to cations, so they compare only between sites with like neighbours, and to about 0.03 electron. A positive imbalance makes Vzz more positive, but uneven p orbitals, which aren't counted, often outweigh it.", "At Y, Mn and Si, a coarser mesh of k-points may change the gradient by up to a quarter, or by 0.04 × 10²¹ V/m² where it is small.", "The remaining notes are on the crystal's structure and ground state.", "The magnetic order is undecided, since the lowest states are too close to rank with confidence."]}, "run_times": {"this_property": ["r²SCAN single point with electric field gradients, 2 runs (5 atoms, spin-polarised): 22 s (3,087 k-points) and 53 s (5,400 k-points) on 16 vCPUs (AMD EPYC).", "r²SCAN single point (5 atoms, 1,176 k-points, spin-polarised): 78 s on 4 vCPUs (Intel Xeon).", "Together these used 25 vCPU-minutes."]}}